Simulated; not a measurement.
{"formula": "C10H18O6", "space_group": "P2_1/c", "property": "relaxed structure and formation energy", "method": {"name": "r²SCAN+rVV10", "program": "dft", "known_error": "On molecular and organic crystals with hydrogen in our tests, none with a Hubbard U, it put 14 formation energies 0.1 eV per atom below their measured enthalpies, and made volumes 5% too small, on average. Its competing phases and elements may have used any of our builds. Put on one zero, their energies agreed within 0.13 meV per atom in nine of ten, but about one magnetic run in fifty ended in another state."}, "notes": ["The hull is built from a list of measured and predicted phases of these elements, in the same method. Most of those were relaxed by a learned potential and then loosely by DFT, which in a few left the potential's cell as it was.", "The formation energy leaves out zero-point energy, which matters with so much hydrogen.", "The cohesive energy is relative to free atoms, and not to free molecules.", "An organic compound can lie far above the hull and still keep, since its bonds change only over high barriers.", "The groups are judged by their atoms' distances, and leave out bonds to metals.", "A label such as C1 counts that element's sites, in the structure's order.", "The formation energy is relative to graphite, H₂ molecules and O₂ molecules.", "Our list of phases has no other structure of this formula, so none was compared.", "In a crystal of molecules, the gap in r²SCAN+rVV10 was typically 35 to 45% narrower than by G₀W₀ in our tests."], "values": {"formation_energy_eV_per_atom": -0.483, "energy_above_hull_meV_per_atom": 138, "cohesive_energy_eV_per_atom": 4.49, "band_gap_eV": 6.16, "gap_is_direct": false, "least_direct_gap_eV": 6.19, "density_g_per_cm3": 1.57, "volume_Å3_per_atom": 7.27, "magnetic_order": "none", "covalent_groups_of_non_metals_per_formula_unit": {"C10H18O6": 1}, "dimensions_of_bonding": 0, "is_polar": false, "nearest_neighbours_Å": {"H–O": 0.98, "C–H": 1.09, "C–O": 1.43}, "neighbours": {"C1": "1 O at 1.43 Å and 3 C (2 at 1.53 and 1 at 1.54 Å)", "C2 and C3": "2 H at 1.09 Å (107 to 108° apart) and 2 C at 1.52 to 1.53 Å (C–C–C 112 to 113°)", "C4 and C5": "1 H at 1.10 Å, 1 O at 1.43 Å and 2 C at 1.52 to 1.53 Å", "H1, H2, H3, H5, H7 and H8": "1 C at 1.09 to 1.10 Å", "H4 and H9": "1 O at 0.98 to 0.99 Å, facing 1 O at 1.68 to 1.75 Å (O–H···O 167 to 176°)", "H6": "1 O at 0.98 Å, facing 1 O at 1.77 Å (O–H···O 154°)", "O1, O2 and O3": "1 H at 0.98 to 0.99 Å and 1 C at 1.43 Å"}, "lowest_mixture_of_other_formulas": [{"formula": "H2O", "space_group": "R-3", "share_of_atoms": 0.529, "formation_energy_eV_per_atom": -1.067, "structure_is_from": "the Materials Project"}, {"formula": "C", "share_of_atoms": 0.25}, {"formula": "CH4", "space_group": "I-43m", "share_of_atoms": 0.221, "formation_energy_eV_per_atom": -0.258, "structure_is_from": "the Materials Project"}], "energy_above_that_mixture_meV_per_atom": 138}, "structure": {"cell": {"a": 5.713, "b": 10.733, "c": 8.061, "beta": 89.46}, "sites": [["C", "4e", 0.0098, 0.0717, 0.0028], ["C", "4e", 0.0047, 0.6246, 0.6725], ["C", "4e", 0.2353, 0.1102, 0.0887], ["C", "4e", 0.2309, 0.5872, 0.7569], ["C", "4e", 0.2571, 0.0539, 0.2616], ["H", "4e", -0.0066, 0.7261, 0.6664], ["H", "4e", 0.1435, 0.0914, 0.7525], ["H", "4e", 0.1205, 0.0896, 0.3451], ["H", "4e", 0.1995, 0.7064, 0.4151], ["H", "4e", 0.2435, 0.212, 0.0965], ["H", "4e", 0.3605, 0.6092, 0.9836], ["H", "4e", 0.3852, 0.0806, 0.0133], ["H", "4e", 0.3811, 0.627, 0.6891], ["H", "4e", 0.4019, 0.5841, 0.2514], ["O", "4e", 0.1876, 0.6148, 0.4022], ["O", "4e", 0.2241, 0.6376, 0.921], ["O", "4e", 0.4751, 0.0882, 0.334]], "relaxed_in": "r²SCAN+rVV10", "before_relaxation": {"source": "a measured one from the Crystallography Open Database", "space_group": "P2_1/c", "cell": {"a": 5.808, "b": 10.908, "c": 8.29, "beta": 91.56}, "sites": [["C", "4e", 0.0089, 0.0704, 0.0045], ["C", "4e", 0.0145, 0.6261, 0.6637], ["C", "4e", 0.2332, 0.1079, 0.0921], ["C", "4e", 0.238, 0.5889, 0.7501], ["C", "4e", 0.2615, 0.0498, 0.2586], ["H", "4e", 0.0088, 0.7148, 0.6551], ["H", "4e", 0.1145, 0.1, 0.7728], ["H", "4e", 0.139, 0.0813, 0.3262], ["H", "4e", 0.1964, 0.6839, 0.4053], ["H", "4e", 0.2366, 0.1964, 0.1033], ["H", "4e", 0.3424, 0.6137, 0.9637], ["H", "4e", 0.3623, 0.0841, 0.0271], ["H", "4e", 0.3681, 0.6226, 0.6917], ["H", "4e", 0.4192, 0.5787, 0.2336], ["O", "4e", 0.1841, 0.6091, 0.4009], ["O", "4e", 0.2358, 0.642, 0.9085], ["O", "4e", 0.4796, 0.083, 0.3332]]}}, "measured": ["Measured at 291 K: a = 5.808 Å, b = 10.908 Å, c = 8.290 Å and β = 91.56° (Journal of Organic Chemistry, 2010; COD 4025843). The relaxed volume is 5.9% smaller. In the measured cell, the relaxed fractional coordinates put every atom but H within 0.14 Å of its measured place, and every H within 0.26 Å. A measured place of H is often rough, above all where it was found with X-rays, which hardly see H and put it too near the atom that it is bonded to."], "notes_on_the_results": {"notes": ["DFT reaches this structure both by itself and after a learned potential has taken the relaxation's first steps. No distortion of lower symmetry was looked for, except any that an order of spins or orbitals brings, so the crystal may be unstable against one.", "Its volume ends 6% smaller than in the measured structure from which it began. The calculation leaves out thermal and zero-point expansion.", "The strongest bonds, judged by their lengths, form separate C₁₀H₁₈O₆ groups, and the shortest contact between those is H–O at 1.68 Å. Between atoms other than H it is O–O at 2.67 Å.", "No moments survive from a start with parallel spins.", "The band gap is indirect, from Γ to a point near k = (0.4, 0.03, 0.45). The least direct gap lies at Γ. Here k is in the reciprocal axes of the conventional cell."]}, "run_times": {"relaxation_and_ground_state": ["The learned potential PET-MAD, first guess at the structure, which DFT may not use (68 atoms): 35 s on 4 vCPUs (AMD EPYC).", "r²SCAN+rVV10 single point, 2 runs (68 atoms, 24 k-points, spin-polarised): 9 to 12 s each on 16 vCPUs.", "r²SCAN+rVV10 relaxation, 4 runs (68 atoms): from 5 s (12 k-points, 3 steps) to 26 s (24 k-points, 11 steps) on 16 vCPUs (Intel Xeon), summing to 64 s.", "r²SCAN+rVV10 single point with band energies, 3 runs (68 atoms, 24 k-points): from 12 s (bands at 26 k-points) to 19 s (bands at 75 k-points) on 16 vCPUs (Intel Xeon), summing to 43 s.", "Together these used 36 vCPU-minutes."]}}